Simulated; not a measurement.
{"formula": "Hf6RuZn", "space_group": "I4/mmm", "property": "plasma frequency and Fermi velocity", "method": {"name": "r²SCAN", "program": "The DFT code and BoltzTraP2 26.3.1", "known_error": "In our tests on 28 metals, its plasma frequencies missed the measured ones by 13% in the median and were mostly too high, most of all in the magnets Fe and FeSn, at 1.7 and 2.6 times the measured."}, "notes": ["BoltzTraP2 interpolated the bands from 759 irreducible k-points. The sums over the Fermi surface are at 300 K, without spin–orbit coupling. The plasma frequency is Drude's, unscreened. All electrons are taken to have one mean free path λ, which isn't calculated. Correlations that make electrons heavier are left out."], "structure": {"cell": {"a": 4.558, "c": 15.192}, "sites": [["Hf", "4e", 0, 0, 0.2507], ["Hf", "8g", 0, 0.5, 0.1105], ["Ru", "2a", 0, 0, 0], ["Zn", "2b", 0, 0, 0.5]], "relaxed_in": "r²SCAN", "starting_structure": "a calculated one from the Alexandria database"}, "values": {"plasma_frequency_eV": 2.94, "rms_fermi_velocity_1e5_m_per_s": 3.15, "resistivity_times_mean_free_path_1e-16_ohm_m2": 19.2, "lowest_plasma_frequency_eV": 2.83, "highest_plasma_frequency_eV": 2.99, "resistivity_times_mean_free_path_along_best_axis_1e-16_ohm_m2": 18.1, "resistivity_times_mean_free_path_along_worst_axis_1e-16_ohm_m2": 22.0}, "ground_state": {"method": "r²SCAN", "program": "dft", "energy_above_hull_meV_per_atom": 72, "magnetic_order": "none"}, "notes_on_the_results": {"notes": ["The plasma frequency is 2.99 eV in the ab plane and 2.83 along c, with a root mean square of 2.94. On their own k-mesh, these sums have 0.66 states per eV and atom at the Fermi level.", "The resistivity times λ is 18.1 × 10⁻¹⁶ Ω m² in the ab plane and 22.0 along c, with a harmonic mean of 19.2."]}, "run_times": {"this_property": ["r²SCAN single point with band energies, 2 runs (8 atoms, 288 k-points): 17 s (bands at 60 k-points) and 32 s (bands at 117 k-points) on 4 vCPUs (Intel Xeon).", "r²SCAN single point with band energies, 5 runs (8 atoms, 288 k-points): from 14 s (bands at 335 k-points) to 30 s (bands at 320 k-points) on 16 vCPUs (Intel Xeon), summing to 1.8 min.", "BoltzTraP2, band interpolation and Boltzmann transport, 4 runs (8 atoms): from 3 s (8 bands, 60 irreducible k-points) to 6 s (8 bands, 759 irreducible k-points) on 4 vCPUs (Intel Xeon), summing to 15 s.", "Together these used 33 vCPU-minutes."]}}